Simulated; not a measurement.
{"formula": "MgGaAlTe4", "space_group": "I-4", "property": "electric field gradients and quadrupole couplings", "method": {"name": "r²SCAN+rVV10", "program": "dft", "known_error": "In our tests on 74 crystals, 83 quadrupole couplings of various elements lay typically 10% from the measured ones, and within 25% four times in five, though small ones can be far off."}, "notes": ["The gradients are for atoms at rest. Vzz is the tensor's principal value of largest size. A coupling is the size of eQVzz/h, for the isotope's tabulated quadrupole moment Q (Stone, IAEA, INDC(NDS)-0833, 2021).", "Spin–orbit coupling is left out, which can move the gradients at and beside Te. In our tests it moved some heavy elements' by next to nothing, and Bi's in Bi₂Se₃ by over half.", "The remaining notes are on the crystal's structure and ground state.", "The gap in r²SCAN+rVV10 is typically 20 to 30% too narrow, by our tests.", "With spin–orbit coupling a gap in r²SCAN+rVV10 is usually too narrow, so it needn't be nearer the real one than the gap without."], "caution": "Some of these results are doubtful; see the notes after them.", "structure": {"cell": {"a": 6.183, "c": 11.766}, "sites": [["Mg", "2a", 0, 0, 0], ["Ga", "2c", 0, 0.5, 0.25], ["Al", "2b", 0, 0, 0.5], ["Te", "8g", 0.2291, 0.2472, 0.6358]], "relaxed_in": "r²SCAN+rVV10", "starting_structure": "a calculated one from the Open Quantum Materials Database"}, "values": {"sites": {"Mg": {"Vzz_1e21_V_per_m2": 0.3, "asymmetry": 0.0, "isotope": "25Mg", "quadrupole_coupling_size_MHz": 1.45, "highest_NQR_line_MHz": 0.435}, "Ga": {"Vzz_1e21_V_per_m2": 0.83, "asymmetry": 0.0, "isotope": "69Ga", "quadrupole_coupling_size_MHz": 3.45, "highest_NQR_line_MHz": 1.73}, "Al": {"Vzz_1e21_V_per_m2": -0.122, "asymmetry": 0.0, "Vzz_axis": "along c", "isotope": "27Al", "quadrupole_coupling_size_MHz": 0.434, "highest_NQR_line_MHz": 0.13}, "Te": {"Vzz_1e21_V_per_m2": -28.6, "asymmetry": 0.88}}}, "ground_state": {"method": "r²SCAN+rVV10", "program": "dft", "energy_above_hull_meV_per_atom": 2, "magnetic_order": "none"}, "notes_on_the_results": {"notes": ["By Löwdin's projections, Al's p orbital along the axis of Vzz holds 0.60 electrons, and the two across it 0.62 each on average. These counts move charge from anions to cations, so they compare only between sites with like neighbours, and to about 0.03 electron. In our tests an imbalance of under 0.2 electron followed the gradient poorly.", "Where the asymmetry is near 1, Vzz's sign and axis say little."]}, "run_times": {"this_property": ["r²SCAN+rVV10 single point with electric field gradients (7 atoms, 200 k-points): 24 s on 4 vCPUs (AMD EPYC).", "r²SCAN+rVV10 single point (7 atoms, 200 k-points): 27 s on 4 vCPUs (AMD EPYC).", "Together these used 3.4 vCPU-minutes."]}}